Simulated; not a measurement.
{"formula": "SiS2", "space_group": "I-42d", "property": "Seebeck coefficient against doping and temperature", "of": {"carriers": "holes"}, "method": {"name": "Boltzmann equation at a constant relaxation time, on r²SCAN's bands with spin–orbit coupling", "program": "The DFT code and BoltzTraP2 26.3.1"}, "notes": ["BoltzTraP2 interpolated the bands from 194 k-points that symmetry leaves distinct, and misses further points near the edges by about 1 meV.", "Each mass is that of one parabolic band with as many holes and the same conductivity or Seebeck coefficient.", "The values without an axis are for grains of all orientations side by side.", "While one sign of carrier conducts, the coefficient depends on how the relaxation time changes with energy, and not on its length. The second set of values has scattering in proportion to the density of states, which in doped crystals missed measurements by more, nearly always falling short, and sometimes had the wrong sign.", "Doping only moves the Fermi level in the static crystal's bands, which is crude at 10²¹ per cm³. Phonon drag and polarons are left out, and whether the crystal can be so doped or so heated isn't calculated.", "The remaining notes are on the crystal's structure and ground state.", "The measured crystal that matches it was made under high pressure, and may be only metastable at normal pressure.", "A real form can lie above another if it is made at high pressure or temperature. DFT can also misrank two forms, as r²SCAN puts rutile above anatase, and hcp Co above bcc.", "The gap in r²SCAN is typically 20 to 30% too narrow, by our tests."], "caution": "Some of these results are doubtful; see the notes after them.", "values": {"net_doping_per_cm3": [1e+18, 1e+19, 1e+20, 1e+21], "seebeck_coefficient_microvolt_per_K": {"300 K": [638, 441, 251, 101], "600 K": [754, 556, 360, 181], "900 K": [816, 618, 420, 231]}, "seebeck_coefficient_with_scattering_by_density_of_states_microvolt_per_K": {"300 K": [553, 356, 173, 30], "600 K": [664, 466, 271, 95], "900 K": [732, 534, 337, 151]}, "seebeck_coefficient_by_axis_microvolt_per_K": {"a": {"300 K": [639, 442, 251, 99], "600 K": [752, 554, 358, 180], "900 K": [816, 618, 420, 231]}, "c": {"300 K": [638, 440, 250, 105], "600 K": [756, 558, 362, 184], "900 K": [817, 619, 421, 231]}}, "conductivity_over_relaxation_time_1e18_per_ohm_m_s": {"300 K": [0.02, 0.2, 2.0, 16], "600 K": [0.014, 0.14, 1.4, 12], "900 K": [0.011, 0.11, 1.0, 9.6]}, "conductivity_over_relaxation_time_by_axis_1e18_per_ohm_m_s": {"a": {"300 K": [0.02, 0.2, 1.9, 15], "600 K": [0.014, 0.14, 1.3, 12], "900 K": [0.01, 0.1, 1.0, 9.1]}, "c": {"300 K": [0.022, 0.21, 2.1, 17], "600 K": [0.015, 0.15, 1.5, 13], "900 K": [0.011, 0.11, 1.1, 10]}}, "fermi_level_below_the_valence_band_top_eV": {"300 K": [-0.12, -0.06, 0.0, 0.1], "600 K": [-0.32, -0.2, -0.08, 0.06], "900 K": [-0.55, -0.37, -0.19, 0.0]}, "conductivity_mass_in_electron_masses": {"300 K": [1.4, 1.4, 1.4, 1.8], "600 K": [2.0, 2.0, 2.0, 2.3], "900 K": [2.7, 2.7, 2.7, 3.0]}, "seebeck_mass_in_electron_masses": {"300 K": [3.1, 3.1, 3.2, 3.6], "600 K": [3.8, 3.8, 3.8, 4.1], "900 K": [4.1, 4.1, 4.1, 4.2]}, "highest_power_factor_over_relaxation_time_1e10_W_per_m_K2_s": {"300 K": 17, "600 K": 40, "900 K": 51}, "doping_at_that_power_factor_per_cm3": {"300 K": 5e+20, "600 K": 1e+21, "900 K": 1e+21}, "seebeck_coefficient_at_that_power_factor_microvolt_per_K": {"300 K": 136, "600 K": 181, "900 K": 231}, "gap_of_these_bands_eV": 3.52}, "structure": {"cell": {"a": 5.553, "c": 8.7}, "sites": [["Si", "4a", 0, 0, 0], ["S", "8d", 0.2177, 0.25, 0.125]], "relaxed_in": "r²SCAN", "starting_structure": "a measured one from the Crystallography Open Database"}, "ground_state": {"method": "r²SCAN", "program": "dft", "energy_above_hull_meV_per_atom": 22, "magnetic_order": "none"}, "notes_on_the_results": {"notes": ["The bands have a gap of 3.52 eV, against a gap of 3.53 eV without spin–orbit coupling.", "Within 0.3 eV of their top, the valence bands have maxima at a point near k = (0.68, 0, 0.01) (4 valleys), at Γ (one valley, 0.17 eV lower), at the zone-boundary point k = (0, 0, 1) (one valley, 0.18 eV lower) and at the zone-boundary point k = (0.5, 0.5, 0) (2 valleys, 0.23 eV lower). Here k is in the reciprocal axes of the conventional cell. Valleys with a barrier of under 15 meV between them count as one.", "The highest power factor is sought among the dopings of 10¹⁷ to 10²¹ per cm³ that give the coefficient the carriers' own sign, and leave the Fermi level within 0.5 eV of the gap. At 600 and 900 K it is still rising at one of those limits.", "The remaining notes are on the crystal's structure and ground state.", "The crystal lies 22 meV per atom above another structure of this formula, one built by analogy with a form of GeS₂, in space group P2_1/c, whose strongest bonds, judged by their lengths, form layers."], "on_the_method": {"known_error": "In our only tests with gaps over 1 eV in r²SCAN, on three oxides and TiCoSb, whose gaps reach 2.2 eV, it fell short of all 14 measured coefficients, typically by a third."}}, "run_times": {"this_property": ["r²SCAN+SOC single point with band energies, 2 runs (6 atoms, 75 k-points): 7 s (bands at 40 k-points) and 14 s (bands at 151 k-points) on 16 vCPUs (AMD EPYC).", "r²SCAN+SOC single point with band energies (6 atoms, 75 k-points, bands at 35 k-points): 9 s on 4 vCPUs (AMD EPYC).", "BoltzTraP2, band interpolation and Boltzmann transport (6 atoms, 16 bands, 194 irreducible k-points): 8 s on 4 vCPUs (AMD EPYC).", "BoltzTraP2, band interpolation and search for valleys (6 atoms, 16 bands, 194 irreducible k-points): 3 s on 4 vCPUs (AMD EPYC).", "Together these used 6.9 vCPU-minutes."]}}